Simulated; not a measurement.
{"formula": "ThAgIn", "space_group": "P6_3/mmc", "property": "vacancy", "of": {"defect": "Th vacancy", "charge": 0}, "method": {"name": "r²SCAN supercell, relaxed in a fixed cell", "program": "dft", "known_error": "In 25 pure metals the vacancy's energy was 0.3 eV from the measured one on average and up to 1.1 eV off; no alloy or metallic compound was checked, and of magnetic compounds only two oxides, whose O vacancies were 0.3 and 0.9 eV too high."}, "notes": ["It is in a supercell of 48 atoms that repeats every 10.0 Å.", "In the compound the chemical potential of Th is at most its element's, and wherever it is lower, the vacancy costs less by as much.", "The values leave out spin–orbit coupling."], "caution": "Some of these results are doubtful; see the notes after them.", "structure": {"cell": {"a": 4.981, "c": 6.891}, "sites": [["Th", "2a", 0, 0, 0], ["Ag", "2c", "1/3", "2/3", 0.25], ["In", "2d", "1/3", "2/3", 0.75]], "relaxed_in": "r²SCAN", "starting_structure": "a calculated one from the Open Quantum Materials Database"}, "values": {"formation_energy_with_its_atom_put_in_its_element_eV": 1.75, "the_same_with_no_atom_moved_eV": 2.16, "element_as": "fcc Th (space group Fm-3m)", "change_of_net_moment_muB": null}, "ground_state": {"method": "r²SCAN", "program": "dft", "energy_above_hull_meV_per_atom": 16, "magnetic_order": "none"}, "notes_on_the_results": {"notes": ["The energy with no atom moved is rough, since it adds the gain by relaxing as found on the relaxation's coarser k-points.", "Relaxing moves the nearest atoms: 6 Ag by 0.05 Å outwards; 6 In by 0.33 Å inwards; 2 Th by 0.05 Å inwards.", "The final run's finer k-points raised the vacancy's energy by 0.16 eV, which is included. A learned potential (PET-OMat) gave DFT its first guess. It finds the crystal itself ready to distort, which may be its own error, so it didn't look for other minima, and one may be lower. From the undistorted crystal, DFT reached the same energy.", "It came out with a moment of 0.8 μB, which isn't settled, since r²SCAN gives false moments to some non-magnetic metals.", "The remaining notes are on the crystal's structure and ground state.", "The crystal lies 16 meV per atom above another structure of this formula, one from OQMD in space group P-6m2."]}, "run_times": {"this_property": ["The learned potential PET-OMat, relaxations of a supercell with a vacancy (47 atoms, 1 defect position): 17 s on 16 vCPUs (AMD EPYC).", "r²SCAN relaxation in a fixed cell, 5 runs (18 k-points): from 44 s (47 atoms, 6 steps) to 2.2 min (47 atoms, spin-polarised, 3 steps) on 16 vCPUs (Intel Xeon), summing to 6.6 min.", "r²SCAN single point, 6 runs (47 atoms, spin-polarised): from 56 s (18 k-points) to 5.5 min (180 k-points) on 16 vCPUs (Intel Xeon), summing to 13 min.", "r²SCAN single point, 2 runs (6 atoms): 9 s (144 k-points) and 26 s (1,440 k-points) on 4 vCPUs (Intel Xeon).", "Together these used 5.5 vCPU-hours.", "Its runs, timed or not, include those on the perfect crystal, but not any shared ones behind its element's energy."]}}